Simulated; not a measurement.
{"step": "cyclo[CH(SiI3)CHCHCHCH]* → (Cp)* + SiI3*", "abbreviations": {"Cp": "cyclopentadienyl, C5H5"}, "face": "NiSi(111)", "about": "Part of a network of reactions for the thermal atomic layer deposition of NiSi on itself. The slab was cut from the crystal at rev-vdW-DF2's lattice (a = 5.156, b = 3.364, c = 5.600 Å), and is 8.2 Å thick, with its lowest 57% of atoms held and Ni and Si outermost. In rev-vdW-DF2 it had the lowest surface energy, by only 1 to 3%, of 39 endings of 9 low-index faces that aren't polar, each in its smallest cell, at chemical potentials midway between those of the film's equilibria with its two neighbouring solids. In rev-vdW-DF2's tests of this slab with Cl, CO and an adatom, a finer k-mesh than the energies' moved an energy of adsorption by up to 0.01 eV (0.8%), a wider cell (where the site was the same) by 0.009 eV (0.7%), and more held layers by 0.03 eV (2.3%), where the percentages are of those energies' mean size.", "method": "Plane-wave PAW DFT in our DFT code. rev-vdW-DF2 made the structures and vibrations, from starts that learned potentials proposed, and r²SCAN+rVV10, optB88-vdW and RPBE are single points on those structures. optB88-vdW is close kin to rev-vdW-DF2, so their agreement shows little, and RPBE has no dispersion, so it binds large fragments too weakly. A star marks what is adsorbed. Each fragment is alone in its cell on a clean face, where a film that grows is crowded and rough. Energies are electronic, with no zero-point energy unless they say so. The slab is Ni42Si48, with its lowest 51 atoms held, in a cell of 1.16 nm² by 27.5 Å, with a dipole correction. Its k-mesh is 2×2 shifted for structures and 3×3 shifted for energies, which are extrapolated from a Gaussian smearing of 0.2 eV. Each energy had a search for lower electronic states. rev-vdW-DF2's also tested for a magnet, and the other methods have spin only where it found one. Wavenumbers are with the slab held still, so by the reduced mass the stretch of a bond to one of its atoms is too low, by up to about half where that atom is much the lighter. Reactants and products are each at their lowest found, and apart, from runs that aren't among those timed here. For a metal complex that any cycle doses, a whole silane, H2, O2, O3 and N2O, that is only among the forms in which it lands from the gas. Free molecules and solids were relaxed in rev-vdW-DF2 too, in cells and meshes of their own, and each method has one cutoff for them and the slab. Atoms count as bonded within 1.22 times the sum of their covalent radii plus 0.1 Å, and hollows of different stacking aren't told apart.", "search": "The learned potential PET-MAD began 18 scans and 40 guesses with the bonds half made, and refined the lowest, which it also tried at 24 other places. Another learned potential climbed from 32 copies of the lowest tops. DFT tried 4 of the lowest paths, and a lower one may exist. Moves between sites and conformers are taken to be faster than the step. One calculator jumped between all these structures, which is the likely cause of any warning on its trajectory's energy.", "known_errors": ["Against 15 barriers of small molecules on Ru, Rh, Ir and NiAl, derived from measurements (three are those of functionals that match molecular beams, one of them RPBE), the mean absolute error was 0.41 eV (46% of the mean size) in rev-vdW-DF2, 0.50 (55%) in r²SCAN+rVV10, 0.35 (39%) in optB88-vdW and 0.16 (18%) in RPBE. On average rev-vdW-DF2 put the 7 from the gas 0.56 eV (77%) too low, the 5 splittings on the surface 0.29 eV (31%) too low and the 3 recombinations 0.28 eV (22%) too high. In rev-vdW-DF2, 29 differences between them of over 0.2 eV (0.87 on average) were 58% off, and 86% had the right sign. So rev-vdW-DF2 missed our pass mark (0.2 eV and 25%, with differences under 50% off and 85% right in sign). RPBE met it. Trends between faces are barely tested. No measured case had a halogen, a precursor or a large ligand, or was on Mo or a silicide.", "A random 162 steps were searched again on PET-MAD alone, about three times as hard and from another seed. In rev-vdW-DF2 its top was over 0.1 eV lower (about 14% of a typical barrier) in 24, and that much higher in 11. Only 10 of the lower ones were converged saddles that lead to the products, and those were at most 0.5 eV lower.", "As a test of the program alone, VASP made r²SCAN+rVV10 single points on the same structures for 1099 steps of smaller fragments without spin. Its barriers differed from our DFT code's by a mean 0.004 eV (0.6% of their mean size), and by at most 0.03."], "outcome": "The top is a saddle that was converged on DFT's forces, with a negative curvature along its mode. DFT relaxations from its two sides gave the structures before and after it. Those could stop at 0.05 eV/Å, so either may be a shelf and no true minimum.", "top_above_the_reactants_eV": {"rev-vdW-DF2": 0.61, "r²SCAN+rVV10": 0.75, "optB88-vdW": 0.64, "RPBE": 0.7, "range": "0.14 eV, 21% of their mean size (0.14 eV without RPBE)"}, "top_above_the_free_molecule_eV": {"rev-vdW-DF2": -1.51, "r²SCAN+rVV10": -1.67, "optB88-vdW": -1.5, "RPBE": 0.18, "range": "1.85 eV, 152% of their mean size (0.17 eV without RPBE)", "signs": "differ, but only by RPBE's"}, "reaction_energy_eV": {"rev-vdW-DF2": -1.14, "r²SCAN+rVV10": -1.19, "optB88-vdW": -1.06, "RPBE": -0.74, "range": "0.45 eV, 44% of their mean size (0.13 eV without RPBE)", "signs": "agree"}, "rates": {"about": "By transition-state theory, at kT/h over the highest in free energy of the top and the two sides, with no tunnelling, diffusion or count of equivalent paths. Where two fragments meet, a constant is per site, and is to be multiplied by both coverages. The adsorbate's atoms vibrate harmonically on a rigid slab, with imaginary modes and those under 50 cm⁻¹ raised to that, which understates the entropy of what is loosely bound.", "°C": [200, 300, 400], "forward": {"rev-vdW-DF2_zero_point_change_to_the_top_eV": -0.05, "rev-vdW-DF2_prefactor_over_the_top_at_300_°C_per_s": "1.1e+13", "log10_rate_constant_per_s": {"rev-vdW-DF2": [7.1, 8.2, 8.9], "r²SCAN+rVV10": [5.6, 7.0, 7.9], "optB88-vdW": [6.8, 7.9, 8.7], "RPBE": [6.1, 7.4, 8.3], "range": [1.5, 1.2, 1.0], "range_without_RPBE": [1.5, 1.2, 1.0]}}, "backward": {"rev-vdW-DF2_zero_point_change_to_the_top_eV": -0.03, "rev-vdW-DF2_prefactor_over_the_top_at_300_°C_per_s": "4.5e+12", "log10_rate_constant_per_s": {"rev-vdW-DF2": [-5.7, -2.5, -0.2], "r²SCAN+rVV10": [-7.7, -4.1, -1.6], "optB88-vdW": [-5.1, -2.0, 0.2], "RPBE": [-2.4, 0.2, 2.1], "range": [5.3, 4.3, 3.7], "range_without_RPBE": [2.6, 2.1, 1.8]}}, "from_the_gas": {"about": "Of an ideal gas that is trapped at every collision, and then either leaves or takes this step, on 15 sites a nm².", "collisions_per_site_and_s_at_10_Pa": [3700.0, 3400.0, 3100.0], "log10_chance_per_collision": {"rev-vdW-DF2": [0.0, 0.0, 0.0], "r²SCAN+rVV10": [0.0, 0.0, 0.0], "optB88-vdW": [0.0, 0.0, 0.0], "RPBE": [-9.2, -8.8, -8.5], "range": [9.2, 8.8, 8.5], "range_without_RPBE": [0.0, 0.0, 0.0]}}}, "in_rev-vdW-DF2": {"apart": {"cyclo[CH(SiI3)CHCHCHCH]*": "C to 1 Si (×2); C to 1 Ni (×2)", "(Cp)*": "C to 1 Si (×3)", "SiI3*": "Si to 1 Ni; I to 1 Si"}, "along_the_path": {"before": {"eV_against_the_top_on_the_structures_mesh": -0.53, "parting_Si2–C5_Å": 1.9, "bonded": "C to 1 Si (×3); C to 1 Ni"}, "top": {"eV_against_the_top_on_the_structures_mesh": 0.0, "parting_Si2–C5_Å": 2.33, "bonded": "I to 1 Si; C to 1 Si (×3); C to 1 Ni"}, "after": {"eV_against_the_top_on_the_structures_mesh": -0.71, "parting_Si2–C5_Å": 4.71, "bonded": "I to 1 Si; C to 1 Si (×3)"}}, "at_the_top": {"bonds_to_the_slab_Å": {"I3–Si(s)": [2.66], "C7–Si(s)": [1.93], "C9–Si(s)": [1.97], "C11–Si(s)": [1.92], "C13–Ni(s)": [2.28]}, "own_bonds_Å": {"I1–Si2": 2.53, "Si2–I3": 2.91, "Si2–I4": 2.53, "Si2–C5": 2.33, "C5–C7": 1.51, "C7–C9": 1.55, "C9–C11": 1.56, "C5–C13": 1.42, "C11–C13": 1.52}, "bader_charge_e": -2.08, "bader_charges_e": {"I1": -0.43, "Si2": 0.94, "I3": -0.34, "I4": -0.39, "C5": -0.18, "C7": -0.59, "C9": -0.56, "C11": -0.59, "C13": -0.13}, "work_function_eV": {"clean": 4.92, "with_it": 5.02}, "d_band_centre_of_the_bonded_atoms_when_clean_eV": -2.02, "largest_move_of_a_slab_atom_Å": 0.42, "wavenumbers_cm-1": "121i 7 16 20 38 49 56 64 86 116 182 205 249 263 294 312 392 469 611 654 700 728 786 846 869 910 966 977 994 1016 1062 1087 1141 1204 1211 1261 1340 2935 2941 2966 2999 3085", "structure_Å": "I1 0.00 0.00 4.35; Si2 -2.34 0.92 4.04; I3 -3.55 -1.28 2.56; I4 -3.53 0.60 6.25; C5 -1.93 2.03 2.04; H6 -1.45 1.05 1.87; C7 -3.29 2.32 1.44; H8 -4.13 1.73 1.83; C9 -3.48 3.85 1.53; H10 -4.12 4.14 2.38; C11 -2.04 4.43 1.72; H12 -1.98 5.21 2.49; C13 -1.15 3.21 1.95; H14 -0.16 3.30 2.39; Si(s) -2.92 -1.41 -0.01; Si(s) -2.80 1.87 -0.37; Si(s) -4.41 4.32 -0.14; Si(s) -1.35 4.91 0.00; Ni(s) -0.60 2.63 -0.19"}}, "notes": ["cyclo[CH(SiI3)CHCHCHCH]* is taken as it lands from the gas, with no full bond from its Si to the slab. A form with one may be much lower, and may be the one in which it lands on another face."], "run_times": ["a search for a fragment's poses with the learned potential PET-MAD (104 atoms): 746 s on 16 vCPUs (AMD EPYC).", "a search for a step's saddles with the learned potential PET-MAD (104 atoms): 1,640 s on 16 vCPUs (Intel Xeon).", "rev-vdW-DF2 search for a saddle and its ends in our DFT code, with the learned potential PET-MAD choosing the steps, 2 runs (104 atoms): 1,680 to 2,084 s each on 16 vCPUs (AMD EPYC, Intel Xeon).", "rev-vdW-DF2 relaxation of a slab in our DFT code (90 atoms): 40 s on 16 vCPUs (AMD EPYC).", "rev-vdW-DF2 single point on a slab in our DFT code, with a search for lower electronic states, 3 runs (90 to 104 atoms): 25 to 1,714 s each on 16 vCPUs (AMD EPYC, Intel Xeon).", "r²SCAN+rVV10 single point on a slab in our DFT code, with a search for lower electronic states, 2 runs (90 to 104 atoms): 171 to 376 s each on 16 vCPUs (AMD EPYC, Intel Xeon).", "optB88-vdW single point on a slab in our DFT code, with a search for lower electronic states, 2 runs (90 to 104 atoms): 38 to 52 s each on 16 vCPUs (AMD EPYC).", "RPBE single point on a slab in our DFT code, with a search for lower electronic states, 2 runs (90 to 104 atoms): 40 to 44 s each on 16 vCPUs (AMD EPYC).", "searches for saddles and their ends with a learned potential, and not DFT (104 atoms): 44 s on one shared H100.", "rev-vdW-DF2 force constants of an adsorbate by finite differences in our DFT code, 3 runs (104 atoms): 603 to 1,849 s each on 16 vCPUs (AMD EPYC, Intel Xeon)."]}